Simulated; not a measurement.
{"formula": "C14H12Br2N2Pb", "space_group": "C2/c", "property": "surface energy and band edges", "of": {"face": "(1 0 0)", "termination": "2 H, with 2 C at 1.03 Å beneath it as cut"}, "method": {"name": "r²SCAN+rVV10 on a slab", "program": "dft"}, "notes": ["The cut breaks no bond between nearest neighbours.", "The slab is bare and stoichiometric. A learned potential (PET-OMat) chose its cut and starting positions, from which r²SCAN+rVV10 relaxed it.", "The values leave out spin–orbit coupling.", "The remaining notes are on the crystal's structure and ground state.", "Without spin–orbit coupling, the gap in r²SCAN+rVV10 of a halide of Tl or Pb is typically about 10% too narrow."], "caution": "Some of these results are doubtful; see the notes after them.", "structure": {"cell": {"a": 18.431, "b": 11.809, "c": 7.31, "beta": 111.96}, "sites": [["N", "8f", 0.0743, 0.2886, 0.3972], ["H", "8f", 0.0653, 0.3234, 0.8829], ["H", "8f", 0.1588, 0.137, 0.7072], ["H", "8f", 0.178, 0.4288, 0.1065], ["H", "8f", 0.1772, 0.12, 0.4886], ["H", "8f", 0.2426, 0.3864, 0.7334], ["H", "8f", 0.2464, 0.191, 0.694], ["Pb", "4e", 0, 0.1024, 0.25], ["C", "8f", 0.036, 0.4024, 0.8228], ["C", "8f", 0.0383, 0.3883, 0.3268], ["C", "8f", 0.0743, 0.4937, 0.3995], ["C", "8f", 0.1455, 0.2887, 0.5381], ["C", "8f", 0.1492, 0.4916, 0.5489], ["C", "8f", 0.1842, 0.1779, 0.6105], ["C", "8f", 0.1846, 0.3901, 0.6186], ["Br", "8f", 0.0997, 0.106, 0.009]], "relaxed_in": "r²SCAN+rVV10", "starting_structure": "a measured one from the Crystallography Open Database", "slab": {"atoms": 124, "thickness_A": 17.1, "surface_cell": {"a": 7.31, "b": 11.81, "gamma": 90.0}}}, "values": {"surface_energy_J_per_m2": null, "ionisation_energy_eV": null, "electron_affinity_eV": null}, "ground_state": {"method": "r²SCAN+rVV10", "program": "dft", "energy_above_hull_meV_per_atom": 142, "magnetic_order": "none"}, "notes_on_the_results": {"notes": ["More than 3.5 Å below the face, neighbouring atoms move 0.8 Å against each other as the slab relaxes, so it may no longer be a piece of this crystal. So its figures are unreliable, and none is given as a value."], "on_the_method": {"known_error": "None applies, since it gives no value."}}, "run_times": {"this_property": ["The learned potential PET-OMat, first guess at the structure, which DFT may not use (62 atoms): 24 s on 4 vCPUs (Intel Xeon).", "The learned potential PET-OMat, screening and relaxations of candidate slabs, 4 runs: from 5.5 min (at most 128 atoms, 1 face) to 28 min (at most 200 atoms, 7 faces) on 16 vCPUs, summing to 59 min.", "r²SCAN+rVV10 relaxation in a fixed cell, 5 runs (cell with vacuum): from 66 s (124 atoms, 6 k-points, 11 steps) to 3.0 min (186 atoms, 4 k-points, 16 steps) on 16 vCPUs (AMD EPYC), summing to 9.8 min.", "r²SCAN+rVV10 single point, 9 runs: from 6 s (62 atoms, 18 k-points) to 31 s (186 atoms, 4 k-points, cell with vacuum) on 16 vCPUs, summing to 2.9 min.", "r²SCAN+rVV10 single point with band energies, 3 runs: from 7 s (62 atoms, 12 k-points, bands at 1 k-point) to 84 s (186 atoms, 4 k-points, bands at 14 k-points, cell with vacuum) on 16 vCPUs (AMD EPYC), summing to 99 s.", "HSE06 single point (62 atoms, 12 k-points): 19 s on 32 vCPUs (AMD EPYC).", "HSE06 single point (124 atoms, 4 k-points, cell with vacuum): 2.8 min on 16 vCPUs (AMD EPYC).", "Together these used 21 vCPU-hours.", "These runs were for 4 cuts of its faces together."]}}